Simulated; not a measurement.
{"formula": "Na2NiFeF7", "space_group": "Imma", "property": "infrared spectrum", "method": {"name": "r²SCAN+U (U = 2.4 eV on Ni and 2.5 eV on Fe), from the harmonic vibrations at Γ and the Born charges, with those charges from Berry phases, and with the electronic permittivity in HSE06", "program": "dft", "known_error": "In our tests of r²SCAN on 200 measured infrared and Raman lines of 41 crystals, half of the frequencies were within 1.6% and nine in ten within 7%, soft ones worst, but no intensity was compared with a measurement; none of those tests was on a magnet."}, "notes": ["In our tests HSE06's electronic permittivity was 5% below the measured one in MnO, and 7 to 25% below PBEsol+U's in four oxides.", "By symmetry, the optical modes are 6Ag + 4B1g + 5B2g + 6B3g, seen in Raman spectra alone; 13B1u + 11B2u + 10B3u, seen in infrared spectra alone; and 8Au, seen in neither.", "Only a few kinds of bond are examined in naming a mode's motion, so it may also stretch others.", "The lines are at their harmonic, transverse frequencies, and a negative one is imaginary. Stability away from Γ wasn't calculated. Intensities are areas, averaged over directions and for a mole of the formula as it's written. A relative one has the largest as 100, and is null where symmetry forbids the line. Brackets give the direction of the field that is absorbed. Only the main shares of the kinetic energy are given.", "The remaining notes are on the crystal's structure and ground state.", "In our tests on five chlorides and bromides, the gap in r²SCAN with a U was up to 1.5 eV too narrow. We have tested no fluoride, whose gap may be several eV too narrow.", "r²SCAN+U can choose the wrong magnetic order, or give one to a crystal that really has none."], "caution": "Some of these results are doubtful; see the notes after them.", "values": {"infrared_active_lines": 34, "strongest_line_cm-1": 507, "its_intensity_km_per_mol": 509, "total_intensity_km_per_mol": 2619, "highest_polar_longitudinal_frequency_cm-1": 611, "lines": [{"frequency_cm-1": -24, "symmetry": "B1u (∥ c)", "relative_intensity": 5, "raman_active": false, "kinetic_energy": "Na 94%"}, {"frequency_cm-1": -16, "symmetry": "B2u (∥ b)", "relative_intensity": 11, "raman_active": false, "kinetic_energy": "Na 76%, F 17%"}, {"frequency_cm-1": 8, "symmetry": "B3u (∥ a)", "relative_intensity": 0, "raman_active": false, "kinetic_energy": "Na 93%"}, {"frequency_cm-1": 54, "symmetry": "B1g", "relative_intensity": null, "raman_active": true, "kinetic_energy": "F 100%"}, {"frequency_cm-1": 87, "symmetry": "B1u (∥ c)", "relative_intensity": 17, "raman_active": false, "kinetic_energy": "Na 86%"}, {"frequency_cm-1": 95, "symmetry": "B3g", "relative_intensity": null, "raman_active": true, "kinetic_energy": "F 100%"}, {"frequency_cm-1": 99, "symmetry": "Au", "relative_intensity": null, "raman_active": false, "kinetic_energy": "Na 87%"}, {"frequency_cm-1": 103, "symmetry": "B3u (∥ a)", "relative_intensity": 3, "raman_active": false, "kinetic_energy": "F 46%, Na 32%, Ni 22%"}, {"frequency_cm-1": 104, "symmetry": "B2u (∥ b)", "relative_intensity": 6, "raman_active": false, "kinetic_energy": "Na 50%, F 43%"}, {"frequency_cm-1": 111, "symmetry": "B2u (∥ b)", "relative_intensity": 2, "raman_active": false, "kinetic_energy": "F 40%, Fe 38%"}, {"frequency_cm-1": 115, "symmetry": "B3g", "relative_intensity": null, "raman_active": true, "kinetic_energy": "F 100%"}, {"frequency_cm-1": 117, "symmetry": "Au", "relative_intensity": null, "raman_active": false, "kinetic_energy": "F 36%, Fe 35%, Na 25%"}, {"frequency_cm-1": 125, "symmetry": "B1u (∥ c)", "relative_intensity": 3, "raman_active": false, "kinetic_energy": "F 50%, Fe 37%"}, {"frequency_cm-1": 130, "symmetry": "B3u (∥ a)", "relative_intensity": 9, "raman_active": false, "kinetic_energy": "Na 89%"}, {"frequency_cm-1": 131, "symmetry": "B1u (∥ c)", "relative_intensity": 0, "raman_active": false, "kinetic_energy": "F 62%, Na 18%, Ni 15%"}, {"frequency_cm-1": 133, "symmetry": "B2g", "relative_intensity": null, "raman_active": true, "kinetic_energy": "F 100%"}, {"frequency_cm-1": 134, "symmetry": "B3u (∥ a)", "relative_intensity": 13, "raman_active": false, "kinetic_energy": "Na 55%, Ni 22%, F 22%"}, {"frequency_cm-1": 147, "symmetry": "Au", "relative_intensity": null, "raman_active": false, "kinetic_energy": "Na 75%, F 21%"}, {"frequency_cm-1": 152, "symmetry": "B2u (∥ b)", "relative_intensity": 9, "raman_active": false, "kinetic_energy": "F 50%, Na 40%"}, {"frequency_cm-1": 160, "symmetry": "Ag", "relative_intensity": null, "raman_active": true, "kinetic_energy": "F 100%"}, {"frequency_cm-1": 167, "symmetry": "Au", "relative_intensity": null, "raman_active": false, "kinetic_energy": "F 53%, Ni 44%"}, {"frequency_cm-1": 171, "symmetry": "B1u (∥ c)", "relative_intensity": 4, "raman_active": false, "kinetic_energy": "Na 76%"}, {"frequency_cm-1": 173, "symmetry": "B1g", "relative_intensity": null, "raman_active": true, "kinetic_energy": "F 100%"}, {"frequency_cm-1": 179, "symmetry": "B3u (∥ a)", "relative_intensity": 16, "raman_active": false, "kinetic_energy": "F 46%, Ni 38%"}, {"frequency_cm-1": 179, "symmetry": "B2u (∥ b)", "relative_intensity": 6, "raman_active": false, "kinetic_energy": "F 74%, Na 19%"}, {"frequency_cm-1": 180, "symmetry": "Au", "relative_intensity": null, "raman_active": false, "kinetic_energy": "F 96%"}, {"frequency_cm-1": 189, "symmetry": "B1u (∥ c)", "relative_intensity": 2, "raman_active": false, "kinetic_energy": "F 43%, Ni 28%, Na 18%"}, {"frequency_cm-1": 191, "symmetry": "B2g", "relative_intensity": null, "raman_active": true, "kinetic_energy": "F 100%"}, {"frequency_cm-1": 214, "symmetry": "Ag", "relative_intensity": null, "raman_active": true, "kinetic_energy": "F 100%"}, {"frequency_cm-1": 216, "symmetry": "B3u (∥ a)", "relative_intensity": 16, "raman_active": false, "kinetic_energy": "F 44%, Ni 35%, Fe 20%"}, {"frequency_cm-1": 217, "symmetry": "B2u (∥ b)", "relative_intensity": 22, "raman_active": false, "kinetic_energy": "F 48%, Fe 27%, Na 21%"}, {"frequency_cm-1": 221, "symmetry": "Au", "relative_intensity": null, "raman_active": false, "kinetic_energy": "F 72%, Ni 24%"}, {"frequency_cm-1": 224, "symmetry": "B3u (∥ a)", "relative_intensity": 1, "raman_active": false, "kinetic_energy": "F 88%"}, {"frequency_cm-1": 226, "symmetry": "B1u (∥ c)", "relative_intensity": 4, "raman_active": false, "kinetic_energy": "F 52%, Na 21%, Fe 21%"}, {"frequency_cm-1": 233, "symmetry": "B3g", "relative_intensity": null, "raman_active": true, "kinetic_energy": "F 100%"}, {"frequency_cm-1": 234, "symmetry": "B1g", "relative_intensity": null, "raman_active": true, "kinetic_energy": "F 100%"}, {"frequency_cm-1": 255, "symmetry": "B2u (∥ b)", "relative_intensity": 5, "raman_active": false, "kinetic_energy": "F 87%"}, {"frequency_cm-1": 259, "symmetry": "B1u (∥ c)", "relative_intensity": 0, "raman_active": false, "kinetic_energy": "F 84%"}, {"frequency_cm-1": 284, "symmetry": "B2g", "relative_intensity": null, "raman_active": true, "kinetic_energy": "F 100%"}, {"frequency_cm-1": 287, "symmetry": "Ag", "relative_intensity": null, "raman_active": true, "kinetic_energy": "F 100%"}, {"frequency_cm-1": 299, "symmetry": "B3g", "relative_intensity": null, "raman_active": true, "kinetic_energy": "F 100%"}, {"frequency_cm-1": 305, "symmetry": "Ag", "relative_intensity": null, "raman_active": true, "kinetic_energy": "F 100%"}, {"frequency_cm-1": 314, "symmetry": "B1u (∥ c)", "relative_intensity": 9, "raman_active": false, "kinetic_energy": "Na 41%, F 25%, Ni 23%"}, {"frequency_cm-1": 321, "symmetry": "B2u (∥ b)", "relative_intensity": 17, "raman_active": false, "kinetic_energy": "Na 45%, F 21%, Ni 20%"}, {"frequency_cm-1": 356, "symmetry": "B1u (∥ c)", "relative_intensity": 2, "raman_active": false, "kinetic_energy": "F 33%, Ni 32%, Fe 24%"}, {"frequency_cm-1": 357, "symmetry": "B2u (∥ b)", "relative_intensity": 0, "raman_active": false, "kinetic_energy": "F 32%, Ni 31%, Fe 27%"}, {"frequency_cm-1": 388, "symmetry": "B3g", "relative_intensity": null, "raman_active": true, "kinetic_energy": "F 100%", "motion": "stretches Fe–F"}, {"frequency_cm-1": 395, "symmetry": "B1u (∥ c)", "relative_intensity": 43, "raman_active": false, "kinetic_energy": "Ni 55%, F 34%", "motion": "stretches Ni–F"}, {"frequency_cm-1": 396, "symmetry": "B3u (∥ a)", "relative_intensity": 16, "raman_active": false, "kinetic_energy": "Fe 34%, F 33%, Ni 30%", "motion": "stretches Ni–F"}, {"frequency_cm-1": 403, "symmetry": "Au", "relative_intensity": null, "raman_active": false, "kinetic_energy": "Fe 37%, F 35%, Ni 25%"}, {"frequency_cm-1": 409, "symmetry": "Ag", "relative_intensity": null, "raman_active": true, "kinetic_energy": "F 100%", "motion": "stretches Fe–F"}, {"frequency_cm-1": 417, "symmetry": "B2g", "relative_intensity": null, "raman_active": true, "kinetic_energy": "F 100%", "motion": "stretches Ni–F"}, {"frequency_cm-1": 437, "symmetry": "B2u (∥ b)", "relative_intensity": 0, "raman_active": false, "kinetic_energy": "F 65%, Fe 34%", "motion": "stretches Fe–F"}, {"frequency_cm-1": 437, "symmetry": "B1g", "relative_intensity": null, "raman_active": true, "kinetic_energy": "F 100%", "motion": "stretches Fe–F and Ni–F"}, {"frequency_cm-1": 447, "symmetry": "B1u (∥ c)", "relative_intensity": 49, "raman_active": false, "kinetic_energy": "F 69%, Fe 26%", "motion": "stretches Fe–F"}, {"frequency_cm-1": 498, "symmetry": "B3u (∥ a)", "relative_intensity": 87, "raman_active": false, "kinetic_energy": "F 79%, Ni 16%", "motion": "stretches Ni–F"}, {"frequency_cm-1": 507, "symmetry": "B2u (∥ b)", "relative_intensity": 100, "raman_active": false, "kinetic_energy": "F 79%, Fe 19%", "motion": "stretches Fe–F"}, {"frequency_cm-1": 514, "symmetry": "B1u (∥ c)", "relative_intensity": 21, "raman_active": false, "kinetic_energy": "F 78%, Fe 20%", "motion": "stretches Fe–F"}, {"frequency_cm-1": 532, "symmetry": "Au", "relative_intensity": null, "raman_active": false, "kinetic_energy": "F 80%, Fe 18%", "motion": "stretches Fe–F"}, {"frequency_cm-1": 554, "symmetry": "B3u (∥ a)", "relative_intensity": 16, "raman_active": false, "kinetic_energy": "F 83%", "motion": "stretches Ni–F and Fe–F"}, {"frequency_cm-1": 560, "symmetry": "B3g", "relative_intensity": null, "raman_active": true, "kinetic_energy": "F 100%", "motion": "stretches Fe–F and Ni–F"}, {"frequency_cm-1": 561, "symmetry": "B2g", "relative_intensity": null, "raman_active": true, "kinetic_energy": "F 100%", "motion": "stretches Ni–F"}, {"frequency_cm-1": 582, "symmetry": "Ag", "relative_intensity": null, "raman_active": true, "kinetic_energy": "F 100%", "motion": "stretches Fe–F and Ni–F"}]}, "structure": {"cell": {"a": 7.198, "b": 10.289, "c": 7.44}, "sites": [["Na", "4a", 0, 0, 0], ["Na", "4c", 0.25, 0.25, 0.25], ["Ni", "4d", 0.25, 0.25, 0.75], ["Fe", "4b", 0, 0, 0.5], ["F", "4e", 0, 0.25, 0.8537], ["F", "8h", 0, 0.0918, 0.2688], ["F", "16j", 0.1998, 0.1161, 0.5638]], "relaxed_in": "r²SCAN+U (U = 2.4 eV on Ni and 2.5 eV on Fe)", "starting_structure": "a calculated one from the Materials Project"}, "ground_state": {"method": "r²SCAN+U", "program": "dft", "energy_above_hull_meV_per_atom": 2, "magnetic_order": "ferrimagnetic"}, "notes_on_the_results": {"notes": ["The second strongest line, at 498 cm⁻¹, is 87% as strong as the strongest, so a small error could make them change places.", "The Born charges, as means over directions and each element's atoms, are 1.12 for Na, 2.12 for Ni, 3.24 for Fe and −1.09 for F. A line's dipole needn't follow from the mean Born charges, since their principal values run from −1.87 to −0.66 for F.", "The lowest vibration at Γ, at 24i cm⁻¹, is too near zero to tell whether the crystal would distort."]}, "run_times": {"this_property": ["r²SCAN+U finite-difference Γ-point phonons with their ground state (22 atoms, 72 k-points, spin-polarised): 6.8 min on 16 vCPUs (Intel Xeon).", "r²SCAN+U single point with Berry-phase polarisation, 3 runs (22 atoms, 4×4×4 k-mesh, spin-polarised): 30 to 42 s each on 4 vCPUs (Intel Xeon), summing to 1.9 min.", "r²SCAN+U single point with Berry-phase polarisation, 19 runs (22 atoms, 4×4×4 k-mesh, spin-polarised): 13 to 38 s each on 16 vCPUs, summing to 7.7 min.", "HSE06 single point (22 atoms, 16 k-points, spin-polarised): 26 s on 16 vCPUs (Intel Xeon).", "HSE06 DFPT permittivity and Born charges with their ground state (22 atoms, 16 k-points, further k-points of its own for the field's response, spin-polarised): 4.3 min on 32 vCPUs (Intel Xeon).", "Together these used 6.4 vCPU-hours."]}}